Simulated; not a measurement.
{"formula": "SrBiOsO6", "space_group": "P-31c", "property": "electric field gradients and quadrupole couplings", "method": {"name": "r²SCAN", "program": "dft", "known_error": "These runs use the DFT code's usual PAW data, as the ground state did."}, "notes": ["Spin–orbit coupling is left out, which can move the gradients at and beside Bi and Os. In our tests it moved some heavy elements' by next to nothing, and Bi's in Bi₂Se₃ by over half.", "We haven't compared a gradient at Os with measurement, so the known error doesn't cover it.", "The gradients are those of the magnetic state, whose order, uneven filling of the orbitals or slight distortion can give a site a gradient or an asymmetry that the structure's symmetry forbids. Where it makes a site's atoms differ, the largest is given. An NQR line leaves out the hyperfine field of that order, which would split it.", "The gradient at Os depends on how its open d shell is filled, which spin–orbit coupling, left out here, can change. In our tests on four salts of Fe with nearly degenerate d orbitals, the splittings were mostly 1.6 to 3 times too large.", "The remaining notes are on the crystal's structure and ground state.", "Without a U, r²SCAN can turn an insulating oxide or halide with moments into a metal.", "The magnetic orders were compared without spin–orbit coupling, which is strong on Os, and can change which is lowest.", "r²SCAN can give a metal moments that are too large, or that the real one lacks, and can choose the wrong order."], "caution": "Some of these results are doubtful; see the notes after them.", "structure": {"cell": {"a": 5.592, "c": 10.158}, "sites": [["Sr", "2b", 0, 0, 0], ["Bi", "2c", "1/3", "2/3", 0.25], ["Os", "2d", "2/3", "1/3", 0.25], ["O", "12i", 0.0486, 0.3899, 0.6447]], "relaxed_in": "r²SCAN", "starting_structure": "a calculated one from the Alexandria database"}, "values": {"sites": {"Sr": {"Vzz_1e21_V_per_m2": -1.1, "asymmetry": 0.0, "isotope": "87Sr", "quadrupole_coupling_size_MHz": 8.13, "highest_NQR_line_MHz": 1.36}, "Bi": {"Vzz_1e21_V_per_m2": 18.2, "asymmetry": 0.0, "Vzz_axis": "along c", "isotope": "209Bi", "quadrupole_coupling_size_MHz": 186, "highest_NQR_line_MHz": 31.0}, "Os": {"Vzz_1e21_V_per_m2": 11.6, "asymmetry": 0.0, "isotope": "189Os", "quadrupole_coupling_size_MHz": 242, "highest_NQR_line_MHz": 121}, "O": {"Vzz_1e21_V_per_m2": -5.13, "asymmetry": 0.91, "isotope": "17O", "quadrupole_coupling_size_MHz": 3.17, "highest_NQR_line_MHz": 0.852}}}, "ground_state": {"method": "r²SCAN", "program": "dft", "energy_above_hull_meV_per_atom": 24, "magnetic_order": "ferromagnetic", "kind_of_order_is_decided_in_this_method": false}, "notes_on_the_results": {"notes": ["The gradients are for atoms at rest. Vzz is the tensor's principal value of largest size. A coupling is the size of eQVzz/h, for the isotope's tabulated quadrupole moment Q (Stone, IAEA, INDC(NDS)-0833, 2021, and for Bi arXiv:2503.19488).", "By Löwdin's projections in the DFT code, Bi's p orbital along the axis of Vzz holds 0.48 electrons, and the two across it 0.53 each on average. These counts move charge from anions to cations, so they compare only between sites with like neighbours, and to about 0.03 electron. In our tests an imbalance of under 0.2 electron followed the gradient poorly.", "At Sr, Os and O, a coarser mesh of k-points may change the gradient by up to a quarter, or by 0.04 × 10²¹ V/m² where it is small.", "Where the asymmetry is near 1, Vzz's sign and axis say little.", "The remaining notes are on the crystal's structure and ground state.", "The magnetic order is undecided, since the lowest states are too close to rank with confidence.", "The Os ions lie on a symmetry axis and, by a rough count from the net moment, may have their d level partly filled. Uniform strains that split it led to no clearly lower state, but no run started from a Jahn–Teller distortion that alternates from ion to ion. So r²SCAN could have missed a gap that needs such a distortion, or an order of the orbitals or charges."]}, "run_times": {"this_property": ["r²SCAN single point with electric field gradients (18 atoms, 1,008 k-points, spin-polarised): 4.1 min on 4 vCPUs (Intel Xeon).", "r²SCAN single point with electric field gradients on a coarser k-mesh as a check (18 atoms, 405 k-points, spin-polarised): 2.6 min on 4 vCPUs (Intel Xeon).", "r²SCAN single point (18 atoms, 384 k-points, spin-polarised): 42 s on 16 vCPUs (Intel Xeon).", "Together these used 38 vCPU-minutes."]}}